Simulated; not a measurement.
{"formula": "AgMnSeF2", "space_group": "P4/mmm", "property": "electric field gradients and quadrupole couplings", "method": {"name": "r²SCAN", "program": "dft", "known_error": "In our tests on 74 crystals, none a known magnet or with a U, 83 quadrupole couplings lay typically 10% from the measured ones, but small ones can be far off, and in four salts with nearly degenerate d orbitals Fe's Mössbauer splittings were mostly 1.6 to 3 times too large."}, "notes": ["The gradients are for atoms at rest. Vzz is the tensor's principal value of largest size. A coupling is the size of eQVzz/h, for the isotope's tabulated quadrupole moment Q (Stone, IAEA, INDC(NDS)-0833, 2021).", "The gradients are those of the magnetic state, whose order, uneven filling of the orbitals or slight distortion can give a site a gradient or an asymmetry that the structure's symmetry forbids. Where it makes a site's atoms differ, the largest is given. An NQR line leaves out the hyperfine field of that order, which would split it.", "The remaining notes are on the crystal's structure and ground state.", "Without a U, r²SCAN can turn an insulating oxide or halide with moments into a metal.", "r²SCAN can give a metal moments that are too large, or that the real one lacks, and can choose the wrong order."], "caution": "Some of these results are doubtful; see the notes after them.", "values": {"sites": {"Ag": {"Vzz_1e21_V_per_m2": 7.6, "asymmetry": 0.0}, "Mn": {"Vzz_1e21_V_per_m2": 5.05, "asymmetry": 0.0, "Vzz_axis": "along c", "isotope": "55Mn", "quadrupole_coupling_size_MHz": 40.3, "highest_NQR_line_MHz": 12.1}, "Se": {"Vzz_1e21_V_per_m2": -9.31, "asymmetry": 0.0}, "F": {"Vzz_1e21_V_per_m2": 12.4, "asymmetry": 0.07}}}, "structure": {"cell": {"a": 3.875, "c": 5.474}, "sites": [["Ag", "1a", 0, 0, 0], ["Mn", "1d", 0.5, 0.5, 0.5], ["Se", "1c", 0.5, 0.5, 0], ["F", "2e", 0, 0.5, 0.5]], "relaxed_in": "r²SCAN", "starting_structure": "a calculated one from the Alexandria database"}, "ground_state": {"method": "r²SCAN", "program": "dft", "energy_above_hull_meV_per_atom": 95, "magnetic_order": "ferromagnetic"}, "notes_on_the_results": {"notes": ["By Löwdin's projections, Mn's d orbitals hold 5.09 electrons, and dxy + dx²−y² − (dxz + dyz)/2 − dz² is −0.12, with z along the axis of Vzz. These counts move charge from anions to cations, so they compare only between sites with like neighbours, and to about 0.03 electron. A positive imbalance makes Vzz more positive, but uneven p orbitals, which aren't counted, often outweigh it.", "At Ag, Se and F, a coarser mesh of k-points may change the gradient by up to a quarter, or by 0.04 × 10²¹ V/m² where it is small."]}, "run_times": {"this_property": ["r²SCAN single point with electric field gradients (5 atoms, 4,840 k-points, spin-polarised): 33 s on 16 vCPUs (AMD EPYC).", "r²SCAN single point with electric field gradients (5 atoms, 2,268 k-points, spin-polarised): 1.9 min on 4 vCPUs (AMD EPYC).", "r²SCAN single point (5 atoms, 1,296 k-points, spin-polarised): 53 s on 4 vCPUs (AMD EPYC).", "Together these used 20 vCPU-minutes."]}}